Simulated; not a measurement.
{"formula": "Ba2SeO5", "space_group": "I4mm", "property": "surface energy and band edges", "of": {"face": "(2 1 1)", "terminations": ["BaO, with O at 0.44 Å beneath it as cut", "Se, with O at 0.39 Å beneath it as cut"]}, "method": {"name": "r²SCAN on a slab", "program": "dft"}, "notes": ["The cut breaks 20.3 Ba–O (2.74 to 3.03 Å) and 3.7 Se–O (1.77 Å) bonds per nm², for the two new faces together.", "The slab's two sides differ, so its energy and stress are their means, and any pair of numbers is in the order of the terminations.", "The slab is bare and stoichiometric. A learned potential (PET-OMat) chose its cut and starting positions, from which r²SCAN relaxed it, with its middle held.", "The remaining notes are on the crystal's structure and ground state.", "The gap in r²SCAN is typically 20 to 30% too narrow, by our tests."], "caution": "Some of these results are doubtful; see the notes after them.", "structure": {"cell": {"a": 5.99, "c": 7.648}, "sites": [["Ba", "4b", 0, 0.5, 0], ["Se", "2a", 0, 0, 0.2294], ["O", "2a", 0, 0, 0.0107], ["O", "8c", 0.2044, 0.2044, 0.2781]], "relaxed_in": "r²SCAN", "starting_structure": "a calculated one from the Alexandria database", "slab": {"atoms": 56, "thickness_A": 17.7, "surface_cell": {"a": 5.71, "b": 9.71, "gamma": 78.2}}}, "values": {"mean_surface_energy_J_per_m2": null, "ionisation_energy_eV": null, "electron_affinity_eV": null}, "ground_state": {"method": "r²SCAN", "program": "dft", "energy_above_hull_meV_per_atom": 28, "magnetic_order": "none"}, "notes_on_the_results": {"notes": ["More than 3.5 Å below the face, neighbouring atoms move 1.6 Å against each other as the slab relaxes, so it may no longer be a piece of this crystal. So its figures are unreliable, and none is given as a value."], "on_the_method": {"known_error": "None applies, since it gives no value."}}, "run_times": {"this_property": ["The learned potential PET-OMat, first guess at the structure, which DFT may not use (8 atoms): 7 s on 4 vCPUs (Intel Xeon).", "The learned potential PET-OMat, screening and relaxations of candidate slabs, 4 runs (at most 128 atoms): from 97 s (1 face) to 5.5 min (12 faces) on 16 vCPUs, summing to 11 min.", "r²SCAN single point, 11 runs (cell with vacuum): from 12 s (40 atoms, 12 k-points) to 62 s (56 atoms, 12 k-points) on 16 vCPUs, summing to 6.1 min.", "r²SCAN single point, 4 runs: from 11 s (8 atoms, 96 k-points) to 27 s (16 atoms, 54 k-points) on 4 vCPUs (Intel Xeon), summing to 75 s.", "r²SCAN relaxation in a fixed cell, 6 runs (6 k-points, cell with vacuum): from 14 s (40 atoms, 7 steps) to 2.4 min (96 atoms, 8 steps) on 16 vCPUs, summing to 8.3 min.", "r²SCAN single point with band energies, 3 runs (cell with vacuum): from 82 s (96 atoms, 6 k-points, bands at 17 k-points) to 3.1 min (56 atoms, 12 k-points, bands at 22 k-points) on 16 vCPUs, summing to 7.0 min.", "r²SCAN single point with band energies (8 atoms, 75 k-points, bands at 1 k-point): 9 s on 4 vCPUs (Intel Xeon).", "HSE06 single point with band energies (8 atoms, 75 k-points, bands at 2 k-points): 32 s on 16 vCPUs (Intel Xeon).", "HSE06 single point (64 atoms, 4 k-points, cell with vacuum): 2.5 min on 16 vCPUs (Intel Xeon).", "Together these used 9.5 vCPU-hours.", "These runs were for 5 cuts of its faces together."]}}